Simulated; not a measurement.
{"formula": "Rh4Zn3Si", "space_group": "I4/mmm", "property": "electric field gradients and quadrupole couplings", "method": {"name": "r²SCAN", "program": "dft", "known_error": "In our tests on 74 crystals, 83 quadrupole couplings of various elements lay typically 10% from the measured ones, and within 25% four times in five, though small ones can be far off."}, "notes": ["The gradients are for atoms at rest. Vzz is the tensor's principal value of largest size. A coupling is the size of eQVzz/h, for the isotope's tabulated quadrupole moment Q (Stone, IAEA, INDC(NDS)-0833, 2021). A site's number counts its element's sites in the structure's order."], "caution": "Some of these results are doubtful; see the notes after them.", "structure": {"cell": {"a": 4.177, "c": 11.93}, "sites": [["Rh", "8g", 0, 0.5, 0.1197], ["Zn", "2a", 0, 0, 0], ["Zn", "4e", 0, 0, 0.2474], ["Si", "2b", 0, 0, 0.5]], "relaxed_in": "r²SCAN", "starting_structure": "a calculated one from the Alexandria database"}, "values": {"sites": {"Rh": {"Vzz_1e21_V_per_m2": -2.27, "asymmetry": 0.85}, "Zn1": {"Vzz_1e21_V_per_m2": -1.55, "asymmetry": 0.0, "Vzz_axis": "along c", "isotope": "67Zn", "quadrupole_coupling_size_MHz": 4.57, "highest_NQR_line_MHz": 1.37}, "Zn2": {"Vzz_1e21_V_per_m2": 0.77, "asymmetry": 0.0, "Vzz_axis": "along c", "isotope": "67Zn", "quadrupole_coupling_size_MHz": 2.28, "highest_NQR_line_MHz": 0.685}, "Si": {"Vzz_1e21_V_per_m2": 0.09, "asymmetry": 0.0}}}, "ground_state": {"method": "r²SCAN", "program": "dft", "energy_above_hull_meV_per_atom": 12, "magnetic_order": "none"}, "notes_on_the_results": {"notes": ["At Rh and Si, a coarser mesh of k-points may change the gradient by up to a quarter, or by 0.04 × 10²¹ V/m² where it is small.", "Where the asymmetry is near 1, Vzz's sign and axis say little.", "The remaining notes are on the crystal's structure and ground state.", "The crystal lies 12 meV per atom above another structure of this formula, one built by analogy with a form of Rh₄Zn₃In, in space group R-3m."]}, "run_times": {"this_property": ["r²SCAN single point with electric field gradients (8 atoms, 4,000 k-points): 20 s on 16 vCPUs (Intel Xeon).", "r²SCAN single point with electric field gradients (8 atoms, 1,944 k-points): 36 s on 4 vCPUs (Intel Xeon).", "Together these used 7.7 vCPU-minutes."]}}